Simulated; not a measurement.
{"material": "amorphous SiO₂/largely crystalline HfO₂ with an oxide layer of 50% Mg and 50% Rb", "family": "dipole layers between amorphous silica and largely crystalline hafnia", "design": {"dopant": "Rb", "codopant": "Mg", "share": 50}, "added_cations_1e14_per_cm2": {"Mg": 3.63, "Rb": 3.63}, "method": "Learned potentials made this structure. NEP89 quenched the two films, and PET-MAD relaxed them, and then, with every mass set to 25 u, melted the middle of the stack at 5000 K, held it at 3200 K for 4.5 ps, cooled it to 1400 K in 9 ps and then to 100 K, and relaxed it. r²SCAN at 500 eV (PAW, Γ point, dipole correction) then relaxed it for up to 12 steps, towards 0.12 eV/Å. Atoms tagged 0 stayed where the potentials put them, and those tagged 2 moved as one body. The undoped stacks' and crystalline oxides' values were calculated beforehand in the DFT code, with the same PAW files. A threshold shift is the vacuum step of a blank, which is the same stack with a layer of HfO₂, less this stack's.", "check_against_measurements": "This method missed its check: for six elements, differences between mean shifts were 0.32 V off, where 0.25 was allowed and predicting no change gives 0.44. That supports a large change's direction, and not its size. The other quantities are unchecked. No measured shift was compared for Rb.", "limits": "There is no silicon channel, gate metal or fixed charge, and the layer was put at the interface by hand. The potentials have no explicit long-range electrostatics. PET-MAD's energies favour large dipoles more than r²SCAN's do, so it probably exaggerates differences between layers. The slab's free faces can set its gap. The melt's height is fixed by an assumed volume for each oxide, which the added thickness mostly repeats.", "note": "This is one small glass. Its step scatters from glass to glass by 0.6 to 1.2 V, depending on the layer, so only the mean of many is a prediction. A state's shares are as the DFT code divides it among the atoms, and another division would give other shares.", "zero_of_the_shifts": "The blank only adds HfO₂ to HfO₂, which should shift nothing, yet its vacuum step lies 0.26 ± 0.05 V from that of the stack with no layer, for an unknown cause. So the zero of these shifts is unsure by about that much, and those from the blank were mostly more negative than the measured ones.", "threshold_shift_of_all_cells_V": {"mean": -1.329, "standard_error": 0.092, "cells": 126, "mean_from_the_stack_with_no_layer": -1.071}, "r2SCAN": {"vacuum_step_hafnia_less_silica_eV": -0.058, "slab_gap_eV": 3.839, "highest_filled_state_shares": {"O": 0.91, "Si": 0.0, "Hf": 0.05, "Rb": 0.04, "Mg": 0.0}, "lowest_empty_state_shares": {"O": 0.68, "Si": 0.2, "Hf": 0.03, "Rb": 0.06, "Mg": 0.01}, "threshold_shift_V": -0.892, "largest_force_left_eV_per_angstrom": 0.071, "dopants": {"Mg": {"effective_coordination_number": 4.43, "oxygen_bond_angstrom": 2.026, "share_of_its_oxygens_on_Si": 0.19, "share_of_its_oxygens_on_Hf": 0.88}, "Rb": {"effective_coordination_number": 5.31, "oxygen_bond_angstrom": 2.963, "share_of_its_oxygens_on_Si": 0.4, "share_of_its_oxygens_on_Hf": 0.6}}, "Si_O_Si_bridges": 46, "oxygens_on_one_Si": 4, "O_O_bonds": 0}, "structure_from_the_learned_potentials": {"cell_angstrom": [10.5, 10.5, 29.0], "elements": "O O O O Si O O Si O O O Si O O Si O O Si O O O O O O O O O O Si O Si O Si O O Si O Si O O O O Si O Si O O Si O O Si Si Si O O Si O O O O O Si Si O Si Si O Si Si Si O O O O O O O O O O Hf Hf Hf Hf Hf O Hf O O Hf Hf O O O O O O O O Hf O O O Hf Hf O Hf O O Hf Hf O Hf O O Hf O O O O O O Hf O O Hf Hf Hf O O Hf Hf Hf O Hf O O O O O O O O O O Rb Mg Mg O Rb Rb Mg O Rb O Mg O O", "tags": "01000010101100001000110010110110011101110110101010101000111111100011011021212121222121112212122222112212122111122221211112211211211122221111122111111111111111", "positions_angstrom": [[1.927, 1.31, 7.879], [7.838, 8.957, 12.361], [3.949, 4.829, 6.108], [0.362, 1.265, 5.758], [1.901, 1.433, 6.246], [4.692, 8.739, 5.623], [6.817, 6.395, 12.544], [2.369, 4.428, 6.238], [1.291, 6.019, 12.002], [0.579, 6.617, 7.681], [0.7, 8.64, 12.257], [5.612, 5.563, 11.789], [9.398, 4.539, 7.459], [5.057, 4.369, 8.308], [8.849, 8.543, 6.303], [2.846, 0.21, 5.731], [1.428, 0.807, 12.682], [0.757, 1.27, 8.995], [10.086, 7.746, 5.582], [2.122, 8.178, 6.102], [9.349, 0.726, 11.952], [9.332, 6.8, 12.702], [7.41, 8.107, 5.67], [7.438, 3.297, 8.684], [5.497, 2.466, 9.999], [5.612, 6.641, 6.917], [4.88, 7.792, 9.553], [2.674, 8.505, 10.699], [5.364, 5.053, 6.877], [2.74, 6.078, 9.782], [3.671, 3.285, 12.308], [6.166, 9.104, 7.742], [8.04, 3.655, 7.207], [2.693, 3.903, 11.143], [0.375, 4.945, 9.807], [8.977, 8.353, 9.457], [9.86, 1.13, 8.191], [0.249, 1.684, 11.966], [2.914, 3.396, 13.698], [0.537, 2.161, 10.356], [2.357, 2.89, 5.684], [8.38, 9.801, 9.954], [8.021, 7.365, 11.954], [6.804, 4.389, 6.396], [1.735, 5.159, 10.703], [1.598, 4.3, 7.693], [4.206, 1.739, 11.945], [5.981, 8.136, 6.434], [6.744, 0.754, 11.659], [1.528, 5.65, 5.483], [5.34, 1.168, 10.908], [9.491, 1.085, 6.603], [6.089, 3.797, 9.385], [8.904, 10.156, 6.152], [3.611, 9.394, 7.929], [0.962, 7.053, 6.164], [5.056, 4.224, 12.519], [0.009, 8.093, 9.903], [8.101, 7.274, 10.336], [1.083, 10.358, 9.852], [6.316, 4.995, 10.45], [8.103, 10.34, 11.467], [3.636, 7.253, 10.42], [8.875, 8.168, 7.877], [4.966, 9.235, 8.82], [0.256, 5.11, 8.197], [4.377, 6.61, 11.728], [0.455, 7.124, 12.88], [3.306, 9.262, 6.33], [1.124, 8.989, 10.69], [5.018, 10.408, 9.938], [8.444, 2.309, 6.383], [2.452, 6.578, 23.455], [2.495, 0.179, 19.803], [2.448, 1.328, 23.458], [5.888, 0.173, 19.87], [5.95, 9.018, 23.514], [0.433, 3.241, 18.387], [4.197, 1.368, 21.504], [3.827, 8.238, 18.243], [9.451, 5.206, 21.984], [4.2, 2.621, 23.088], [0.701, 7.87, 23.086], [9.445, 4.21, 17.555], [7.699, 7.87, 23.085], [4.216, 1.186, 14.76], [0.481, 6.748, 19.334], [7.675, 10.322, 17.963], [7.699, 1.37, 21.503], [0.7, 2.62, 23.086], [0.889, 1.587, 19.417], [2.451, 9.018, 23.517], [1.084, 8.421, 18.566], [0.702, 4.092, 21.698], [0.696, 1.369, 21.502], [2.451, 3.769, 23.515], [9.449, 6.574, 23.456], [7.697, 6.62, 21.501], [5.935, 2.646, 19.322], [2.403, 9.694, 17.762], [5.948, 6.577, 23.456], [9.45, 3.766, 23.509], [4.552, 5.49, 17.747], [2.453, 10.456, 21.989], [2.449, 0.438, 14.452], [5.95, 1.328, 23.458], [5.95, 5.207, 21.985], [4.004, 2.918, 17.681], [9.408, 5.322, 19.841], [7.705, 6.522, 19.399], [4.166, 1.598, 19.348], [7.7, 9.343, 21.698], [5.95, 10.457, 21.988], [9.451, 9.014, 23.509], [5.951, 3.768, 23.512], [7.573, 1.312, 19.3], [4.198, 6.618, 21.499], [1.792, 1.839, 15.548], [6.15, 7.804, 19.232], [2.542, 2.744, 19.711], [5.978, 5.328, 19.883], [4.2, 4.091, 21.698], [4.2, 7.869, 23.086], [2.367, 9.461, 15.761], [4.229, 0.27, 17.771], [7.701, 2.621, 23.086], [5.754, 9.354, 17.993], [5.957, 4.035, 17.805], [4.2, 9.341, 21.699], [2.399, 5.754, 19.641], [3.754, 2.986, 15.666], [4.338, 6.626, 19.311], [9.452, 10.456, 21.986], [0.704, 9.343, 21.699], [2.451, 5.206, 21.985], [7.7, 4.093, 21.697], [9.144, 7.871, 19.126], [7.632, 5.412, 17.664], [8.024, 2.774, 17.907], [9.473, 0.562, 19.868], [0.71, 0.374, 17.843], [9.45, 1.324, 23.458], [0.699, 6.617, 21.501], [0.214, 5.903, 17.578], [2.367, 4.466, 16.083], [4.04, 7.064, 15.379], [9.708, 9.635, 18.474], [0.925, 3.286, 14.557], [5.699, 3.624, 15.836], [8.208, 7.257, 15.562], [7.97, 3.781, 13.705], [2.394, 4.145, 18.215], [9.974, 4.236, 15.637], [6.815, 0.598, 15.12], [0.804, 6.977, 14.41], [0.906, 5.709, 15.816], [6.075, 8.73, 16.238], [10.44, 2.953, 12.882]]}, "structure_after_r2SCAN": {"cell_angstrom": [10.5, 10.5, 29.0], "elements": "O O O O Si O O Si O O O Si O O Si O O Si O O O O O O O O O O Si O Si O Si O O Si O Si O O O O Si O Si O O Si O O Si Si Si O O Si O O O O O Si Si O Si Si O Si Si Si O O O O O O O O O O Hf Hf Hf Hf Hf O Hf O O Hf Hf O O O O O O O O Hf O O O Hf Hf O Hf O O Hf Hf O Hf O O Hf O O O O O O Hf O O Hf Hf Hf O O Hf Hf Hf O Hf O O O O O O O O O O Rb Mg Mg O Rb Rb Mg O Rb O Mg O O", "tags": "01000010101100001000110010110110011101110110101010101000111111100011011021212121222121112212122222112212122111122221211112211211211122221111122111111111111111", "positions_angstrom": [[1.927, 1.31, 7.879], [7.808, 8.954, 12.323], [3.949, 4.829, 6.108], [0.362, 1.265, 5.758], [1.901, 1.433, 6.246], [4.692, 8.739, 5.623], [6.758, 6.414, 12.514], [2.369, 4.428, 6.238], [1.273, 6.038, 11.974], [0.579, 6.617, 7.681], [0.667, 8.639, 12.273], [5.562, 5.566, 11.769], [9.398, 4.539, 7.459], [5.057, 4.369, 8.308], [8.849, 8.543, 6.303], [2.846, 0.21, 5.731], [1.373, 0.754, 12.503], [0.757, 1.27, 8.995], [10.086, 7.746, 5.582], [2.122, 8.178, 6.102], [9.294, 0.737, 11.886], [9.286, 6.777, 12.624], [7.41, 8.107, 5.67], [7.438, 3.297, 8.684], [5.51, 2.462, 9.982], [5.612, 6.641, 6.917], [4.853, 7.8, 9.557], [2.645, 8.532, 10.72], [5.364, 5.053, 6.877], [2.694, 6.119, 9.745], [3.613, 3.28, 12.249], [6.166, 9.104, 7.742], [8.04, 3.655, 7.207], [2.671, 3.918, 11.065], [0.345, 4.953, 9.799], [8.937, 8.37, 9.458], [9.86, 1.13, 8.191], [0.194, 1.688, 11.901], [2.821, 3.366, 13.61], [0.499, 2.189, 10.31], [2.357, 2.89, 5.684], [8.305, 9.812, 9.915], [7.969, 7.362, 11.916], [6.804, 4.389, 6.396], [1.712, 5.181, 10.679], [1.598, 4.3, 7.693], [4.14, 1.742, 11.869], [5.981, 8.136, 6.434], [6.692, 0.745, 11.659], [1.528, 5.65, 5.483], [5.307, 1.172, 10.89], [9.491, 1.085, 6.603], [6.09, 3.799, 9.386], [8.904, 10.156, 6.152], [3.611, 9.394, 7.929], [0.962, 7.053, 6.164], [4.994, 4.217, 12.466], [-0.036, 8.132, 9.926], [8.045, 7.277, 10.294], [1.072, 10.358, 9.821], [6.301, 5.002, 10.443], [8.05, 10.341, 11.437], [3.591, 7.275, 10.414], [8.875, 8.168, 7.877], [4.966, 9.235, 8.82], [0.256, 5.11, 8.197], [4.321, 6.606, 11.711], [0.394, 7.111, 12.849], [3.306, 9.262, 6.33], [1.09, 9.022, 10.716], [5.006, 10.416, 9.914], [8.444, 2.309, 6.383], [2.142, 6.493, 23.236], [2.187, 0.087, 19.574], [2.138, 1.244, 23.239], [5.584, 0.08, 19.643], [5.64, 8.933, 23.294], [0.11, 3.154, 18.213], [3.887, 1.283, 21.284], [3.531, 8.184, 18.024], [9.141, 5.122, 21.764], [3.89, 2.536, 22.868], [0.391, 7.785, 22.866], [9.135, 4.162, 17.41], [7.389, 7.786, 22.866], [4.091, 1.1, 14.624], [0.185, 6.693, 19.138], [7.376, 10.265, 17.741], [7.389, 1.286, 21.284], [0.39, 2.535, 22.867], [0.577, 1.489, 19.206], [2.141, 8.934, 23.298], [0.786, 8.349, 18.339], [0.392, 4.007, 21.478], [0.386, 1.284, 21.282], [2.141, 3.684, 23.296], [9.139, 6.49, 23.236], [7.387, 6.535, 21.282], [5.65, 2.562, 19.181], [2.11, 9.627, 17.549], [5.638, 6.492, 23.236], [9.14, 3.681, 23.29], [4.307, 5.47, 17.496], [2.143, 10.372, 21.769], [2.343, 0.326, 14.288], [5.64, 1.243, 23.239], [5.64, 5.122, 21.765], [3.764, 2.908, 17.56], [9.1, 5.254, 19.618], [7.397, 6.477, 19.195], [3.874, 1.523, 19.159], [7.39, 9.258, 21.478], [5.64, 10.372, 21.769], [9.141, 8.93, 23.29], [5.641, 3.684, 23.293], [7.268, 1.228, 19.106], [3.888, 6.533, 21.279], [1.647, 1.684, 15.398], [5.845, 7.736, 18.993], [2.228, 2.642, 19.509], [5.676, 5.246, 19.65], [3.89, 4.006, 21.479], [3.89, 7.784, 22.866], [2.167, 9.345, 15.552], [3.926, 0.235, 17.544], [7.391, 2.536, 22.867], [5.437, 9.293, 17.761], [5.697, 3.978, 17.681], [3.89, 9.256, 21.48], [2.098, 5.674, 19.405], [3.581, 2.868, 15.548], [4.038, 6.558, 19.069], [9.142, 10.372, 21.767], [0.394, 9.258, 21.48], [2.141, 5.121, 21.766], [7.39, 4.008, 21.477], [8.841, 7.806, 18.888], [7.351, 5.377, 17.461], [7.711, 2.723, 17.748], [9.172, 0.467, 19.654], [0.404, 0.301, 17.602], [9.14, 1.24, 23.239], [0.389, 6.533, 21.282], [-0.094, 5.848, 17.395], [2.063, 4.296, 15.936], [3.832, 6.968, 15.161], [9.417, 9.567, 18.261], [0.775, 3.21, 14.568], [5.494, 3.517, 15.703], [8.15, 7.394, 15.566], [7.872, 3.744, 13.541], [2.07, 4.036, 18.043], [9.715, 4.149, 15.505], [6.713, 0.653, 15.066], [0.697, 6.946, 14.379], [0.674, 5.607, 15.7], [5.822, 8.684, 16.017], [10.394, 2.937, 12.832]]}, "run_times": ["melt and quench of 2 cells with the learned potential PET-MAD, 64 runs (158 atoms): 4,064 to 5,571 s each on 4 vCPUs (AMD EPYC).", "r²SCAN relaxation, 126 runs (158 atoms): 115 to 1,168 s each on 16 vCPUs (AMD EPYC, Intel Xeon).", "HSE06 single point, 4 runs (158 atoms): 514 to 966 s each on 16 vCPUs (AMD EPYC, Intel Xeon)."]}